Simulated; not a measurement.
{"formula": "Ti2VSi6", "space_group": "C222", "property": "optical response and colour of a metal", "method": {"name": "r²SCAN", "program": "our DFT code", "known_error": "In our tests on 21 metals, its reflectance near 633 nm missed the measured one by 4 percentage points in the median, but by 19 to 28 in copper, TiN and AuAl₂, and in an earlier test by 38 in VN."}, "notes": ["The spectrum is that of independent particles, without local fields or spin–orbit coupling. The free electrons' damping isn't calculated, but taken as 0.1 eV. The transitions between bands are smeared by 0.1 eV, and their lifetimes, which would smooth peaks and dips, are left out.", "A reflectance is a flat surface's at normal incidence, and the colour is that of its mirror reflection in daylight. They and ε are means over polarisations. The film is free-standing and has that mean ε, and the sunlight is AM1.5G. The sphere is far smaller than the wavelength, and a value for a range is a mean over photon energy. The dip is the lowest clear local minimum from 390 to 750 nm, and its place is only rough.", "The lowest plasmon is taken as the first energy at which ε₁ rises through zero with an ε₂ under 2, or under 5 if that zero is sharp. The strongest peak of energy loss can lie far higher. Over 8 eV ε₁ often grazes zero, so the plasmon can be many eV wide, and another zero could have counted. Its energy hasn't been tested against measurement."], "structure": {"cell": {"a": 4.636, "b": 8.073, "c": 6.471}, "sites": [["Ti", "4k", 0.25, 0.25, 0.6658], ["V", "2a", 0, 0, 0], ["Si", "4g", 0, 0.3359, 0], ["Si", "8l", 0.2423, 0.4211, 0.3298]], "relaxed_in": "r²SCAN", "starting_structure": "a calculated one from the Alexandria database"}, "values": {"unscreened_plasma_energy_of_free_electrons_eV": 4.17, "least_unscreened_plasma_energy_over_polarisations_eV": 3.79, "polarisation_of_plasmon_and_onset": "along b", "lowest_plasmon_eV": 19.83, "interband_onset_eV": null, "reflectance_percent": {"450 nm": 44, "550 nm": 48, "633 nm": 47, "650 nm": 47}, "permittivity_at_633_nm": {"ε1": 10, "ε2": 18}, "dip_in_reflectance": {"wavelength_nm": 460, "reflectance_percent": 44}, "interband_ε2": {"0.5 eV": 42, "0.75 eV": 28, "1 eV": 25, "1.25 eV": 23, "1.5 eV": 21, "2 eV": 18, "3 eV": 16, "5 eV": 23}, "colour_CIELAB": {"L*": 74, "a*": 0, "b*": 3, "C*": 3}, "sunlight_absorbed_by_an_opaque_piece_percent": 49, "daylight_through_a_10_nm_film_percent": 24, "width_of_hyperbolic_range_eV": 0.0, "absorption_of_a_small_sphere_in_water_um2_per_um3": {"400 to 700 nm": 9.8, "700 to 1350 nm": 5.5}, "mean_interband_ε2_from_800_to_2500_nm": 26}, "ground_state": {"method": "r²SCAN", "program": "our DFT code", "energy_above_hull_meV_per_atom": 27, "magnetic_order": "none"}, "repeats": [{"of": "a metal's optical spectrum", "report": ["Where the record gives no value, any figure that this repeat has for it isn't a value either.", "Optical spectrum by independent particles, in VASP with r²SCAN, on the structure that r²SCAN relaxed in our DFT code, without local fields or spin–orbit coupling. It takes from our DFT code what the highest bands add to ε₁. The free electrons' damping isn't calculated, but taken as 0.1 eV. VASP smears the transitions by 0.25 eV, against 0.1 in our DFT code, so more of the lowest ones' absorption can show at 0.5 eV.", "The free electrons' plasma energy is 4.17 eV (4.3 along a, 4.4 along b and 3.7 along c). The plasmon is given for light polarised along b, where the crystal conducts best. That polarisation's ε₁ first rises through zero at 1.03 eV, but with an ε₂ of 24 that is too damped to count as a plasmon. The lowest zero that is sharp, or has little loss, is the plasmon at 19.86 eV.", "The transitions between bands give a mean ε₂ of 45 at 0.5 eV, 25 at 1 eV, 19 at 2 eV, 16 at 3 eV and 23 at 5 eV. Up to 8 eV, it has a peak of 24 at 4.7 eV. For light polarised along b, their ε₂ is already over 1 at 0.3 eV, the lowest energy that is looked at, so no onset is given. A clear window, in which it stays under 1 just above the plasmon, is looked for only where the plasmon lies under 5 eV.", "At 633 nm (1.96 eV) the mean ε is 9.6 + 19i, which carries no surface plasmon at this wavelength, so that the quality −ε₁/ε₂ counts as 0, and a flat surface reflects 48%, as a mean over polarisations.", "It reflects 45% at 450 nm, 47% at 550 nm and 48% at 650 nm, with a dip to 45% at 463 nm. In daylight that is a lightness L* of 74, with a* = 0 (red is positive and green negative) and b* = 3 (yellow is positive and blue negative), for a chroma of 3.", "An opaque piece absorbs 48% of sunlight (AM1.5G), and a free film 10 nm thick, with its ε averaged over directions, would pass 24% of daylight.", "A sphere of it in water, far smaller than the wavelength, has a cross-section for absorption, in μm² for each μm³, of 9.9 from 400 to 700 nm and 5.4 from 700 to 1350 nm, as means over photon energy. It has no strong, clear peak between 0.5 and 5 eV, but rises to 23 by 5 eV. The sphere's plasmon needs ε₁ near −3.5 and a small ε₂.", "From 800 to 2500 nm the transitions between bands give a mean ε₂ of 27. Within that range their ε₂ is 45 at 0.5 eV, 31 at 0.75 eV, 25 at 1 eV, 23 at 1.25 eV and 20 at 1.5 eV.", "From 0.82 eV to 1.03 eV, ε₁ is negative for one polarisation and positive for another, and that is the widest of several such stretches. But to count as hyperbolic it has to be larger in size than ε₂ in both, and no such range is 0.05 eV wide. Within that stretch it comes nearest at 0.95 eV, where ε is −1.9 + 28i along a, −3.0 + 26i along b and 3.4 + 28i along c.", "These values are from the mean of the spectra on several k-meshes, whose plasma energies are 4.1, 4.2 and 4.2 eV."]}], "notes_on_the_results": {"notes": ["The free electrons' plasma energy is 4.17 eV (4.3 along a, 4.4 along b and 3.8 along c). The plasmon is given for light polarised along b, where the crystal conducts best. That polarisation's ε₁ first rises through zero at 1.01 eV, but with an ε₂ of 26 that is too damped to count as a plasmon. The lowest zero that is sharp, or has little loss, is the plasmon at 19.83 eV.", "Up to 8 eV, the mean ε₂ of the transitions between bands has a local peak of 25 at 4.8 eV. For light polarised along b, the ε₂ of the transitions between bands is already over 1 at 0.3 eV, the lowest energy that is looked at, so no onset is given. A clear window, in which it stays under 1 just above the plasmon, is looked for only where the plasmon lies under 5 eV.", "At 633 nm, depending on the polarisation, it reflects 46% along a, 48% along b and 48% along c, a contrast of 2 points.", "The absorption of a small sphere of it in water has no strong, clear peak between 0.5 and 5 eV, but rises to 24 μm² per μm³ by 5 eV. The sphere's plasmon needs ε₁ near −3.5 and a small ε₂.", "From 0.88 eV to 1.01 eV, ε₁ is negative for one polarisation and positive for another, and that is the widest of several such stretches. But to count as hyperbolic it has to be larger in size than ε₂ in both, and no such range is 0.05 eV wide. Within that stretch it comes nearest at 0.93 eV, where ε is −0.52 + 28i along a, −1.5 + 27i along b and 1.7 + 29i along c."]}, "run_times": {"this_property": ["Our DFT code, r²SCAN single point with independent-particle optics (9 atoms, 480 k-points, 240-point k-mesh for the optics, 86 bands, k·p interpolation between the k-points): 67 s on 4 vCPUs (AMD EPYC)."]}}